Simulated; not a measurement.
{"formula": "Sn3GeO5", "space_group": "P2_1", "property": "a calculation that gave no result", "of": {"calculation": "a search for hops corrected by DFT", "settings": {"ion": "Sn", "by": "vacancy", "directions": 1}}, "method": {"name": "a search for hops corrected by DFT, for the crystal as relaxed in r²SCAN", "program": "UPET 0.3.1, and the DFT code"}, "notes": ["The remaining notes are on the crystal's structure and ground state.", "The gap in r²SCAN is typically 20 to 30% too narrow, by our tests."], "structure": {"cell": {"a": 5.392, "b": 10.031, "c": 5.498, "beta": 93.49}, "sites": [["Sn", "2a", 0.0002, 0, 0.0042], ["Sn", "2a", 0.0592, 0.7475, 0.5074], ["Sn", "2a", 0.4724, 0.2474, 0.0554], ["Ge", "2a", 0.4535, 0.0237, 0.5594], ["O", "2a", 0.1711, 0.6674, 0.8574], ["O", "2a", 0.2388, 0.5762, 0.3614], ["O", "2a", 0.2818, 0.0888, 0.799], ["O", "2a", 0.3212, 0.094, 0.2869], ["O", "2a", 0.4235, 0.8492, 0.5583]], "relaxed_in": "r²SCAN", "starting_structure": "a calculated one from the Open Quantum Materials Database"}, "ground_state": {"method": "r²SCAN", "program": "dft", "energy_above_hull_meV_per_atom": 90, "magnetic_order": "none"}, "notes_on_the_results": {"notes": ["No barrier is given for Sn by vacancies, since DFT didn't settle the saddle in 10 steps from the learned potential's structure. The search ran in the learned potential PET-MAD, in a supercell of 72 atoms that repeats every 11.0 Å, with the crystal's lattice held. The vacancy is made by removing Sn²⁺, against a uniform background charge. As the potential relaxes it in this supercell, without DFT, the vacancy is lowest at Sn3. It is 0.06 eV higher at Sn2; 0.09 eV higher when split, with one Sn between two empty sites, Sn2 and Sn3, that lie 4.11 Å apart (that Sn has 4 O at 2.15 to 2.37 Å and 2 Ge at 3.02 to 3.51 Å); 0.29 eV higher when split, with one Sn between two empty sites, Sn2 and Sn3, that lie 3.38 Å apart (that Sn has 4 O at 1.90 to 2.03 Å and 1 Ge at 2.79 Å); and 0.35 eV higher at Sn1. In r²SCAN, Sn3 is the lowest, and the split form on Sn2/Sn3 is 0.08 eV higher, Sn2 is 0.08 eV higher, Sn1 is 0.38 eV higher and the split form on Sn2/Sn3 is 0.67 eV higher. Energies are counted from the vacancy's lowest form, and the potential's values, in the same supercell, are in brackets. Those values, all of the potential's other figures below and the lengths of the hops come from structures that the potential relaxed and DFT didn't. The vacancy's hops calculated in r²SCAN are one from Sn2 to the split form on Sn2/Sn3, of 1.89 Å, with its saddle at 0.79 eV (0.72); one from the split form on Sn2/Sn3 to the split form on Sn2/Sn3, in which 3 atoms move, but not in step, by 4.11, 1.89 and 1.72 Å, at 0.84 eV (0.79); one from the split form on Sn2/Sn3 to the split form on Sn2/Sn3, in which 2 atoms move, but not in step, by 3.03 and 1.72 Å, at 0.84 eV (0.79). DFT's steps broke off before they had settled the saddle at 0.79 eV, so that energy is only the last step's, and is no result. The potential's own energies, on structures that it relaxed and DFT didn't, give 0.79 eV in this supercell. Taken as they stand, DFT's give a path along c at 0.84 eV. That figure comes from a run that broke down, so it is no result. The potential's own figures are also in doubt, since the vacancy's forms shift against each other by 0.63 eV between supercells of 72 and 288 atoms. Within one search, any second potential only recalculates the energies, with no atom moved, and its figures aren't given here."]}, "run_times": {"this_calculation": ["The learned potential PET-MAD, relaxations and nudged elastic bands for a vacancy's hops, then single points of the smaller cell in PET-OMat (71 atoms, at least 26 paths, minima and saddles relaxed again with 287 atoms): 73 min on 16 vCPUs (Intel Xeon).", "The learned potential PET-MAD, finite-difference Hessian to precondition DFT's steps, 8 runs (71 atoms): 45 to 62 s each on 4 vCPUs (Intel Xeon), summing to 7.2 min.", "r²SCAN single point, 39 runs (71 atoms, 1 k-point, charged cell): 21 to 39 s each on 4 vCPUs, summing to 20 min.", "Together these used 21 vCPU-hours."]}}